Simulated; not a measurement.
{"formula": "NiCu", "space_group": "P4/mmm", "property": "electric field gradients and quadrupole couplings", "method": {"name": "r²SCAN", "program": "our DFT code", "known_error": "In our tests on 74 crystals, none a known magnet or with a U, 83 quadrupole couplings lay typically 10% from the measured ones, but small ones can be far off, and in four salts with nearly degenerate d orbitals Fe's Mössbauer splittings were mostly 1.6 to 3 times too large."}, "notes": ["The gradients are for atoms at rest. Vzz is the tensor's principal value of largest size. A coupling is the size of eQVzz/h, for the isotope's tabulated quadrupole moment Q (Stone, IAEA, INDC(NDS)-0833, 2021).", "The gradient at Ni is less sure than the known error says. In our repeats of gradients over 0.3 × 10²¹ V/m² that passed our other checks, our DFT code's and VASP's sizes differed by over a quarter at 17 of 48 sites of Ni and 12 of 44 of Ir, against 4% of all others.", "The gradients are those of the magnetic state, whose order, uneven filling of the orbitals or slight distortion can give a site a gradient or an asymmetry that the structure's symmetry forbids. Where it makes a site's atoms differ, the largest is given. An NQR line leaves out the hyperfine field of that order, which would split it."], "caution": "Some of these results are doubtful; see the notes after them.", "structure": {"cell": {"a": 2.484, "c": 3.533}, "sites": [["Ni", "1a", 0, 0, 0], ["Cu", "1d", 0.5, 0.5, 0.5]], "relaxed_in": "r²SCAN", "starting_structure": "a calculated one from the Alexandria database"}, "values": {"sites": {"Ni": {"Vzz_1e21_V_per_m2": -1.82, "asymmetry": 0.0, "isotope": "61Ni", "quadrupole_coupling_size_MHz": 7.14, "highest_NQR_line_MHz": 3.57}, "Cu": {"Vzz_1e21_V_per_m2": -0.76, "asymmetry": 0.0, "Vzz_axis": "along c", "isotope": "63Cu", "quadrupole_coupling_size_MHz": 4.03, "highest_NQR_line_MHz": 2.02}}}, "ground_state": {"method": "r²SCAN", "program": "our DFT code", "energy_above_hull_meV_per_atom": 80, "magnetic_order": "ferromagnetic"}, "notes_on_the_results": {"notes": ["By Löwdin's projections, Cu's d orbitals hold 9.75 electrons, and dxy + dx²−y² − (dxz + dyz)/2 − dz² is +0.01, with z along the axis of Vzz. These counts move charge from anions to cations, so they compare only between sites with like neighbours, and to about 0.03 electron. A positive imbalance makes Vzz more positive, but uneven p orbitals, which aren't counted, often outweigh it.", "At Ni, a coarser mesh of k-points may change the gradient by up to a quarter, or by 0.04 × 10²¹ V/m² where it is small.", "The remaining notes are on the crystal's structure and ground state.", "The crystal's relaxation began in space group Pm-3m with 2 atoms in the primitive cell, and didn't keep that symmetry.", "Another structure of this formula, one from the Materials Project in space group R-3m, lies 41 meV per atom below the crystal.", "DFT often gives a metal weak moments that the real one lacks, so this one's may not be real."]}, "run_times": {"this_property": ["Our DFT code, r²SCAN single point with electric field gradients, 2 runs (4 atoms, spin-polarised): 41 s (8,464 k-points) and 96 s (22,528 k-points) on 16 vCPUs (AMD EPYC).", "Our DFT code, r²SCAN single point (4 atoms, 5,488 k-points, spin-polarised): 2.0 min on 4 vCPUs (Intel Xeon).", "Together these used 45 vCPU-minutes."]}}